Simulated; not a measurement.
{"formula": "TiNi15Zn4", "space_group": "P4/mmm", "property": "plasma frequency and Fermi velocity", "method": {"name": "r²SCAN", "program": "The DFT code and BoltzTraP2 26.3.1", "known_error": "In our tests on 28 metals, its plasma frequencies missed the measured ones by 13% in the median and were mostly too high, most of all in the magnets Fe and FeSn, at 1.7 and 2.6 times the measured."}, "notes": ["BoltzTraP2 interpolated the bands from 630 irreducible k-points. The sums over the Fermi surface are at 300 K, without spin–orbit coupling. The plasma frequency is Drude's, unscreened. All electrons are taken to have one mean free path λ, which isn't calculated. Correlations that make electrons heavier are left out.", "These are the figures of the magnetic order that is given, and can change much with that order.", "The remaining notes are on the crystal's structure and ground state.", "r²SCAN can give a metal moments that are too large, or that the real one lacks, and can choose the wrong order."], "caution": "The crystal's structure or ground state is in some doubt; see the notes after the results.", "structure": {"cell": {"a": 3.545, "c": 17.652}, "sites": [["Ti", "1a", 0, 0, 0], ["Ni", "1c", 0.5, 0.5, 0], ["Ni", "2e", 0, 0.5, 0.5], ["Ni", "2h", 0.5, 0.5, 0.201], ["Ni", "2h", 0.5, 0.5, 0.4006], ["Ni", "4i", 0, 0.5, 0.1014], ["Ni", "4i", 0, 0.5, 0.3008], ["Zn", "2g", 0, 0, 0.2019], ["Zn", "2g", 0, 0, 0.4004]], "relaxed_in": "r²SCAN", "starting_structure": "a calculated one from the Alexandria database"}, "values": {"plasma_frequency_eV": 3.65, "rms_fermi_velocity_1e5_m_per_s": 3.05, "resistivity_times_mean_free_path_1e-16_ohm_m2": 13.4, "lowest_plasma_frequency_eV": 2.49, "highest_plasma_frequency_eV": 4.11, "resistivity_times_mean_free_path_along_best_axis_1e-16_ohm_m2": 10.4, "resistivity_times_mean_free_path_along_worst_axis_1e-16_ohm_m2": 32.1, "spin_polarisation_of_current_percent": 19}, "ground_state": {"method": "r²SCAN", "program": "dft", "energy_above_hull_meV_per_atom": 13, "magnetic_order": "ferromagnetic", "kind_of_order_is_decided_in_this_method": false}, "notes_on_the_results": {"notes": ["The plasma frequency is 4.11 eV in the ab plane and 2.49 along c, with a root mean square of 3.65.", "The resistivity times λ is 10.4 × 10⁻¹⁶ Ω m² in the ab plane and 32.1 along c, with a harmonic mean of 13.4.", "The mean plasma frequency is 2.81 eV for the majority spin and 2.33 eV for the minority spin, which add in squares. In these sums the two spins have 0.11 and 0.50 states per eV and atom, with root-mean-square velocities of 5.46 and 2.16 × 10⁵ m/s. With one relaxation time, the current's spin polarisation is 19%, in favour of the majority spin.", "The remaining notes are on the crystal's structure and ground state.", "The magnetic order is undecided, since the lowest states are too close to rank with confidence."]}, "run_times": {"this_property": ["r²SCAN single point with band energies, 13 runs (20 atoms, 968 k-points, spin-polarised): from 46 s (bands at 128 k-points) to 2.9 min (bands at 160 k-points) on 16 vCPUs, summing to 22 min.", "BoltzTraP2, band interpolation and Boltzmann transport, 4 runs (20 atoms, 39 bands): from 11 s (45 irreducible k-points) to 23 s (630 irreducible k-points) on 4 vCPUs (AMD EPYC), summing to 67 s.", "Together these used 5.8 vCPU-hours."]}}